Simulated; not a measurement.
{"formula": "CrO(PO4)", "space_group": "P-1", "property": "refractive index and optical absorption", "method": {"name": "r²SCAN+U+rVV10 by independent particles, moved to HSE06's gap, without excitons, local fields, phonons or spin–orbit coupling", "program": "dft", "known_error": "We have no test on magnets, and in our tests on 54 other crystals with direct gaps over 1.2 eV, it missed the refractive index measured below the gap by 3% on average."}, "notes": ["HSE06 can hold up moments and open a false gap in a compound that is really a metal, as many with one d electron or a mixed valence are.", "The onsets share the error of HSE06's gap. In our tests on 44 magnetic insulators of 3d metals, HSE06 missed the measured gap, mostly an edge of absorption, by 0.7 eV on average, and was usually too wide.", "Coordinates of k are in the reciprocal axes of the conventional cell.", "The remaining notes are on the crystal's structure and ground state.", "r²SCAN+U+rVV10 can choose the wrong magnetic order, or give one to a crystal that really has none."], "caution": "Some of these results are doubtful; see the notes after them.", "structure": {"cell": {"a": 5.147, "b": 8.042, "c": 8.753, "alpha": 106.23, "beta": 98.92, "gamma": 90.89}, "sites": [["Cr", "2i", 0.183, 0.2833, 0.4454], ["Cr", "2i", 0.2799, 0.7774, 0.0733], ["P", "2i", 0.1951, -0.0043, 0.8056], ["P", "2i", 0.2719, 0.4226, 0.1533], ["O", "2i", 0.0155, 0.6288, 0.9155], ["O", "2i", 0.0274, 0.8846, 0.2032], ["O", "2i", 0.1202, 0.821, 0.6629], ["O", "2i", 0.1411, 0.4161, 0.6071], ["O", "2i", 0.2325, 0.9469, 0.9636], ["O", "2i", 0.3322, 0.382, 0.3206], ["O", "2i", 0.32, 0.6205, 0.1944], ["O", "2i", 0.37, 0.1476, 0.4864], ["O", "2i", 0.452, 0.0666, 0.7774], ["O", "2i", 0.4589, 0.3264, 0.0487]], "relaxed_in": "r²SCAN+U+rVV10 (U = 1 eV on Cr)", "starting_structure": "a calculated one from the Alexandria database"}, "values": {"refractive_index_at_long_wavelengths": 2.21, "electronic_permittivity": 4.91, "refractive_index_at_589_nm": 2.79, "refractive_index_at_589_nm_by_polarisation": {"at 29° from b": 2.87, "at 24° from c": 2.29, "at 28° from a": 3.16}, "birefringence_at_long_wavelengths": 0.453, "birefringence_at_589_nm": 0.876, "abbe_number": null, "onset_of_direct_absorption_at_1_per_μm_eV": 1.93, "onset_above_band_gap_eV": 0.13, "onset_of_direct_absorption_at_10_per_μm_eV": 1.95, "direct_absorption_at_589_nm_per_μm": 22, "efficiency_of_an_ideal_solar_cell_0.5_μm_thick_by_direct_absorption_percent": 22.2}, "ground_state": {"method": "r²SCAN+U+rVV10", "program": "dft", "energy_above_hull_meV_per_atom": 86, "magnetic_order": "ferromagnetic", "kind_of_order_is_decided_in_this_method": false}, "notes_on_the_results": {"notes": ["Every transition is moved up by 1.56 eV, which makes the least direct gap 1.93 eV, as in HSE06. The band gap in HSE06 is 1.80 eV, and without phonons nothing is absorbed between the two.", "The transition across r²SCAN+U+rVV10's least direct gap, at a point near k = (0.29, −0.04, 0.03), is weak: its Kane energy 2|p|²/m is 0.13 eV, as a mean over polarisations. No transition at that point up to 3.0 eV higher has a mean Kane energy of 1 eV. But absorption is strong just above that gap, so the transition across the least direct gap doesn't describe the edge.", "Some polarisation reaches 1 per μm at 1.93 eV, and at 2.04 eV all of them do, a spread of 0.10 eV. The first polarisation lies at 6° from b and the last nearly perpendicular to the ab plane, 89° apart.", "Up to 9 eV, the mean ε₂, smoothed by 0.1 eV, has peaks of 6.0 at 2.1 eV, 1.2 at 3.7 eV and 3.9 at 6.5 eV.", "Light of 589 nm lies above the direct gap, so the index there is the real part of a complex one, which we haven't tested and which can change fast with the wavelength. The mean index doesn't rise from 656 nm to 486, where it is 3.03 and 1.70, so it has no Abbe number.", "The mean indices, the absorption, its onsets and the efficiency are from n and k averaged over the three principal polarisations, whose permittivities are the eigenvalues of the complex tensor. The electronic permittivity is the mean of those eigenvalues in the static limit, and so needn't be the mean index squared. At 589 nm the three polarisations have indices of 2.25, 3.03 and 3.08, and coefficients 4πk/λ of 1.7, 50 and 13 per μm. The principal polarisations aren't all linear here, so their indices differ from those of linear ones, which give the birefringence. The onsets that are given for single polarisations are for linear ones, which needn't be these. Where the polarisations differ much, a real film or powder can be far from their mean, depending on its grains' size and orientation.", "Sunlight (AM1.5G) offers 19.6 mA/cm² above the band gap of 1.80 eV, of which a film 500 nm thick on a mirror, with no reflection at its front, absorbs 16.1 by direct transitions. With only the radiative loss of a perfect absorber with that gap, a film's efficiency would be 22.2%. That is as uncertain as the absorption near the edge.", "The shift exceeds the gap that it corrects, so the strength of the absorption near the edge is uncertain. Where that absorption is strong, the index is uncertain too, even at long wavelengths. In a magnet one shift for all transitions is crude, and those within an ion's own shell, which colour many such crystals, are missing. Local fields would lower the index and the absorption most for light polarised perpendicular to its layers. In our tests on four layered semiconductors, that index less the one within the layers was 0.2 to 0.6 too high, so a large birefringence may be half the real one, and a small one many times too small or of the wrong sign.", "The remaining notes are on the crystal's structure and ground state.", "The crystal's relaxation moved far from the starting structure.", "Another structure of this formula, one from the Materials Project in space group P4/n, lies 49 meV per atom below the crystal.", "The magnetic order is undecided, since the lowest states are too close to rank with confidence.", "In our tests on oxides of tetravalent or pentavalent Cr, so narrow a gap in r²SCAN with a U was typically a quarter of HSE06's. So it may be several times too narrow, though the only one that we could set against measurement was too wide."]}, "run_times": {"this_property": ["HSE06 single point with band energies (28 atoms, 24 k-points, bands at 6 k-points, spin-polarised): 87 s on 16 vCPUs (AMD EPYC).", "r²SCAN+U+rVV10 single point with independent-particle optics (28 atoms, 128 k-points, 197 bands, k·p interpolation between the k-points, spin-polarised): 1.8 min on 16 vCPUs (AMD EPYC).", "r²SCAN+U+rVV10 single point with independent-particle optics (28 atoms, 128 k-points, 1 k-point for the optics, 52 empty bands, spin-polarised): 67 s on 16 vCPUs (AMD EPYC).", "Together these used 70 vCPU-minutes."]}}